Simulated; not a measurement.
{"formula": "CaMn4Ga8", "space_group": "I4/mmm", "property": "altermagnetism and spin splitting", "method": {"name": "r²SCAN", "program": "dft", "known_error": "Its classing of a given order agreed with a second analysis for all 137 antiferromagnets in our tests, so it is as sure as the calculated order and structure."}, "notes": ["In the calculated order, spins are opposed in half of the Mn–Mn pairs at 2.67 Å. The real crystal's pattern can be another.", "The remaining notes are on the crystal's structure and ground state.", "r²SCAN can give a metal moments that are too large, or that the real one lacks, and can choose the wrong order."], "caution": "The crystal's structure or ground state is in some doubt; see the notes after the results.", "values": {"is_altermagnet": false, "largest_spin_moment_within_a_sphere_μB": 3.34, "best_other_order_less_best_altermagnet_meV_per_magnetic_atom": -31}, "structure": {"cell": {"a": 8.889, "c": 5.336}, "sites": [["Ca", "2a", 0, 0, 0], ["Mn", "8f", 0.25, 0.25, 0.25], ["Ga", "8i", 0.3382, 0, 0], ["Ga", "8j", 0.2641, 0.5, 0]], "relaxed_in": "r²SCAN", "starting_structure": "a calculated one from the Alexandria database"}, "ground_state": {"method": "r²SCAN", "program": "dft", "energy_above_hull_meV_per_atom": 52, "magnetic_order": "antiferromagnetic"}, "notes_on_the_results": {"notes": ["It isn't an altermagnet, since a translation takes one spin's atoms to the other's, which makes the two spins' bands the same at every k-point. Of the orders that were searched, the best altermagnet lies 31 meV per Mn higher. That compares the best order of each sort on the structure and k-points of the search's rougher runs, and so leaves out what each gains by relaxing.", "The remaining notes are on the crystal's structure and ground state.", "A non-collinear magnetic order, of which none was calculated, is likely to be lower.", "In its magnetic order, a distortion strains the crystal by up to 0.2% and shifts atoms by up to 0.05 Å, which is averaged out in the structure that is given."]}}